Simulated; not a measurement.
{"formula": "Fe17InO24", "space_group": "Imm2", "property": "band gap", "method": {"name": "HSE06, without phonons or spin–orbit coupling", "program": "dft", "known_error": "In our tests on 44 magnetic insulators of 3d metals, HSE06 missed the measured gap, mostly an edge of absorption, by 0.7 eV on average, and was usually too wide."}, "notes": ["Whether the gap is direct is left open, since the calculated cell is nearly 3 copies of a smaller one, whose bands it folds together.", "HSE06 can hold up moments and open a false gap in a compound that is really a metal, as many with one d electron or a mixed valence are.", "HSE06 with spin–orbit coupling isn't set up here for magnets.", "Spin–orbit coupling, which is left out, may change this gap.", "The remaining notes are on the crystal's structure and ground state.", "r²SCAN+U can choose the wrong magnetic order, or give one to a crystal that really has none."], "caution": "The crystal's structure or ground state is in some doubt; see the notes after the results.", "structure": {"cell": {"a": 5.96, "b": 18.01, "c": 8.545}, "sites": [["Fe", "2a", 0, 0, 0], ["Fe", "4c", 0.2477, 0, 0.378], ["Fe", "4d", 0, 0.0852, 0.6315], ["Fe", "4d", 0, 0.1657, 0.2606], ["Fe", "4d", 0, 0.2514, 0.6228], ["Fe", "4d", 0, 0.3323, 0.0009], ["Fe", "4d", 0, 0.4162, 0.6378], ["Fe", "8e", 0.2471, 0.1692, 0.8824], ["In", "2b", 0, 0.5, 0.2654], ["O", "4c", 0.2239, 0, 0.623], ["O", "4c", 0.2668, 0, 0.1261], ["O", "4d", 0, 0.0818, 0.39], ["O", "4d", 0, 0.0834, 0.8676], ["O", "4d", 0, 0.2485, 0.3921], ["O", "4d", 0, 0.2467, 0.8713], ["O", "4d", 0, 0.4062, 0.4011], ["O", "4d", 0, 0.4176, 0.8716], ["O", "8e", 0.2366, 0.1671, 0.6294], ["O", "8e", 0.2346, 0.3331, 0.6353]], "relaxed_in": "r²SCAN+U (U = 2.5 eV on Fe)", "starting_structure": "a calculated one from the Materials Project"}, "values": {"band_gap_eV": 0.92, "gap_type": null, "least_direct_gap_eV": null, "band_gap_with_spin_orbit_eV": null, "sizes_of_the_largest_moments_within_atomic_spheres_μB": {"Fe": 4.0, "O": 0.22}}, "ground_state": {"method": "r²SCAN+U", "program": "dft", "energy_above_hull_meV_per_atom": 8, "band_gap_eV": 0.54, "magnetic_order": "ferrimagnetic"}, "notes_on_the_results": {"notes": ["The remaining notes are on the crystal's structure and ground state.", "The lowest calculated mixture of competing phases rests on the fitted energy of Fe, with which that metal's compounds are usually off by 0.1 eV for each of its atoms, and seldom by over 0.3. Alloys and other metal-rich compounds of Fe are left out in r²SCAN+U, and one of them might lower the mixture."]}, "run_times": {"this_property": ["HSE06 single point with band energies, 2 runs (42 atoms, 16 k-points, bands at 4 k-points, spin-polarised): 3.5 to 4.1 min each on 32 vCPUs (Intel Xeon).", "PBEsol+U single point, 2 runs (42 atoms, 9 k-points, spin-polarised): 54 to 55 s each on 4 vCPUs (Intel Xeon).", "PBEsol+U search for the lowest filling of the orbitals (42 atoms, 9 k-points, spin-polarised, light settings): 2.4 min on 16 vCPUs (Intel Xeon).", "Together these used 4.8 vCPU-hours."]}}